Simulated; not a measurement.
{"formula": "Ca2ScAlO", "space_group": "P4/mmm", "property": "plasma frequency and Fermi velocity", "method": {"name": "r²SCAN", "program": "The DFT code and BoltzTraP2 26.3.1", "known_error": "In our tests on 28 metals, its plasma frequencies missed the measured ones by 13% in the median and were mostly too high, most of all in the magnets Fe and FeSn, at 1.7 and 2.6 times the measured."}, "notes": ["BoltzTraP2 interpolated the bands from 484 irreducible k-points. The sums over the Fermi surface are at 300 K, without spin–orbit coupling. The plasma frequency is Drude's, unscreened. All electrons are taken to have one mean free path λ, which isn't calculated. Correlations that make electrons heavier are left out."], "caution": "Some of these results are doubtful; see the notes after them.", "values": {"plasma_frequency_eV": 1.06, "rms_fermi_velocity_1e5_m_per_s": 2.06, "resistivity_times_mean_free_path_1e-16_ohm_m2": 99.5, "lowest_plasma_frequency_eV": 0.95, "highest_plasma_frequency_eV": 1.11, "resistivity_times_mean_free_path_along_best_axis_1e-16_ohm_m2": 94.9, "resistivity_times_mean_free_path_along_worst_axis_1e-16_ohm_m2": 110}, "structure": {"cell": {"a": 4.727, "c": 4.522}, "sites": [["Ca", "2e", 0, 0.5, 0.5], ["Sc", "1a", 0, 0, 0], ["Al", "1c", 0.5, 0.5, 0], ["O", "1b", 0, 0, 0.5]], "relaxed_in": "r²SCAN", "starting_structure": "a calculated one from the Alexandria database"}, "ground_state": {"method": "r²SCAN", "program": "dft", "energy_above_hull_meV_per_atom": 81, "magnetic_order": "none"}, "notes_on_the_results": {"notes": ["The plasma frequency is 1.11 eV in the ab plane and 0.95 along c, with a root mean square of 1.06. On their own k-mesh, these sums have 0.20 states per eV and atom at the Fermi level.", "The resistivity times λ is 94.9 × 10⁻¹⁶ Ω m² in the ab plane and 110 along c, with a harmonic mean of 99.5.", "In this method it has few carriers, whose number rests on a slight overlap of the bands, so these figures are only rough."]}, "run_times": {"this_property": ["r²SCAN single point with band energies, 4 runs (5 atoms, 432 k-points): from 8 s (bands at 320 k-points) to 14 s (bands at 200 k-points) on 4 vCPUs, summing to 40 s.", "r²SCAN single point with band energies (5 atoms, 432 k-points, bands at 484 k-points): 6 s on 16 vCPUs (Intel Xeon).", "BoltzTraP2, band interpolation and Boltzmann transport, 3 runs (5 atoms, 4 bands): from 3 s (80 irreducible k-points) to 5 s (484 irreducible k-points) on 4 vCPUs (AMD EPYC), summing to 11 s.", "Together these used 5.0 vCPU-minutes."]}}